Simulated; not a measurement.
{"formula": "SrCaCuGeSi2", "space_group": "Fmmm", "property": "plasma frequency and Fermi velocity", "method": {"name": "r²SCAN", "program": "The DFT code and BoltzTraP2 26.3.1", "known_error": "In our tests on 28 metals, its plasma frequencies missed the measured ones by 13% in the median and were mostly too high, most of all in the magnets Fe and FeSn, at 1.7 and 2.6 times the measured."}, "notes": ["BoltzTraP2 interpolated the bands from 152 irreducible k-points. The sums over the Fermi surface are at 300 K, without spin–orbit coupling. The plasma frequency is Drude's, unscreened. All electrons are taken to have one mean free path λ, which isn't calculated. Correlations that make electrons heavier are left out."], "structure": {"cell": {"a": 8.182, "b": 9.004, "c": 14.229}, "sites": [["Sr", "8f", 0.25, 0.25, 0.25], ["Ca", "8h", 0, 0.2435, 0], ["Cu", "8i", 0, 0, 0.3377], ["Ge", "8i", 0, 0, 0.1661], ["Si", "16n", 0.2421, 0, 0.4184]], "relaxed_in": "r²SCAN", "starting_structure": "a calculated one from the Open Quantum Materials Database"}, "values": {"plasma_frequency_eV": 1.9, "rms_fermi_velocity_1e5_m_per_s": 4.78, "resistivity_times_mean_free_path_1e-16_ohm_m2": 66.5, "lowest_plasma_frequency_eV": 1.46, "highest_plasma_frequency_eV": 2.43, "resistivity_times_mean_free_path_along_best_axis_1e-16_ohm_m2": 42.2, "resistivity_times_mean_free_path_along_worst_axis_1e-16_ohm_m2": 114}, "ground_state": {"method": "r²SCAN", "program": "dft", "energy_above_hull_meV_per_atom": 17, "magnetic_order": "none"}, "notes_on_the_results": {"notes": ["The plasma frequency is 2.43 eV along a, 1.68 along c and 1.46 along b, with a root mean square of 1.90. On their own k-mesh, these sums have 0.13 states per eV and atom at the Fermi level.", "The resistivity times λ is 42.2 × 10⁻¹⁶ Ω m² along a, 79.3 along c and 114 along b, with a harmonic mean of 66.5."]}, "run_times": {"this_property": ["r²SCAN single point with band energies, 3 runs (12 atoms, 189 k-points): from 12 s (bands at 62 k-points) to 33 s (bands at 320 k-points) on 16 vCPUs (AMD EPYC), summing to 59 s.", "BoltzTraP2, band interpolation and Boltzmann transport, 2 runs (12 atoms, 5 bands): 2 s (62 irreducible k-points) and 2 s (152 irreducible k-points) on 4 vCPUs (AMD EPYC).", "Together these used 16 vCPU-minutes."]}}